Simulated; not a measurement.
{"formula": "CrZrF6", "space_group": "I4/mmm", "property": "thermal expansion", "method": {"name": "harmonic phonons by finite displacements in r²SCAN+U", "program": "Our DFT code for the forces and phonopy 4.13 for the interpolation, with our own scripts for the force constants and sums", "known_error": "In our tests of r²SCAN, 11 of 136 crystals with a measured structure had an imaginary mode, and in 7 crystals whose lowest mode was at 20i to 73i cm⁻¹, VASP's lay within 9 cm⁻¹ of it."}, "notes": ["Its magnetic state has less symmetry than its space group, as has any distortion that comes with it, which can split modes, and where it makes two kinds of one named point, the softer is listed.", "The remaining notes are on the crystal's structure and ground state.", "In our tests on five chlorides and bromides, the gap in r²SCAN with a U was up to 1.5 eV too narrow. We have tested no fluoride, whose gap may be several eV too narrow.", "r²SCAN+U can choose the wrong magnetic order, or give one to a crystal that really has none.", "With a U, an order of the d orbitals can distort a crystal far more than it really does."], "caution": "Some of these results are doubtful; see the notes after them.", "structure": {"cell": {"a": 5.701, "c": 8.592}, "sites": [["Cr", "2a", 0, 0, 0], ["Zr", "2b", 0, 0, 0.5], ["F", "4e", 0, 0, 0.2689], ["F", "8h", 0.2484, 0.2484, 0]], "relaxed_in": "r²SCAN+U (U = 1 eV on Cr)", "starting_structure": "a calculated one from the Materials Project"}, "values": {"mean_linear_expansion_at_300_K_1e-6_per_K": null}, "ground_state": {"method": "r²SCAN+U", "program": "our DFT code", "energy_above_hull_meV_per_atom": 37, "magnetic_order": "antiferromagnetic"}, "notes_on_the_results": {"notes": ["No expansion was calculated, since the quasi-harmonic approximation needs every phonon to be real.", "There are imaginary modes at 4 of the 5 wavevectors that were calculated. The lowest calculated mode is 24i cm⁻¹ at Γ. It has 100% of its kinetic energy on F, and moves the atoms mostly perpendicular to c. F moves furthest. So the crystal would probably distort at 0 K, unless zero-point motion prevents it. Heat can make such a structure stable, which harmonic phonons can't show.", "Its d or f orbitals are ordered, and how its modes split depends on which of their states the search found.", "The remaining notes are on the crystal's structure and ground state.", "The crystal's relaxation began in space group Fm-3m with 8 atoms in the primitive cell, and didn't keep that symmetry.", "The lowest calculated mixture of competing phases rests on the fitted energy of Cr, with which that metal's compounds are usually off by 0.1 eV for each of its atoms, and seldom by over 0.3. Alloys and other metal-rich compounds of Cr are left out in r²SCAN+U, and one of them might lower the mixture."]}, "run_times": {"this_property": ["Our DFT code, r²SCAN+U single point, 38 runs (spin-polarised): from 12 s (16 atoms, 108 k-points) to 2.3 min (32 atoms, 54 k-points) on 16 vCPUs (AMD EPYC), summing to 40 min.", "Our DFT code, PBEsol+U single point, 5 runs (16 atoms, spin-polarised): from 6 s (32 k-points) to 16 s (150 k-points) on 4 vCPUs (AMD EPYC), summing to 48 s.", "Our DFT code, PBEsol+U search for the lowest filling of the orbitals, 2 runs (16 atoms, 8 k-points, spin-polarised, light settings): 4 to 9 s each on 4 vCPUs (AMD EPYC).", "Our DFT code, PBEsol+U relaxation (16 atoms, 32 k-points, spin-polarised, 5 steps): 15 s on 4 vCPUs (AMD EPYC).", "Our DFT code, PBEsol+U single point with band energies, 2 runs (16 atoms, 150 k-points, spin-polarised): 8 s (bands at 25 k-points) and 14 s (bands at 59 k-points) on 16 vCPUs (AMD EPYC).", "Our DFT code, PBEsol+U DFPT permittivity and Born charges with their ground state (16 atoms, 72 k-points, 288-point k-mesh for the field's response in a reduced basis, spin-polarised): 3.9 min on 16 vCPUs (AMD EPYC).", "phonopy, phonon spectrum and thermal properties from given force constants (8 atoms): 2 s on 4 vCPUs (Intel Xeon).", "phonopy, phonon density of states from given force constants (8 atoms): 2 s on 4 vCPUs (Intel Xeon).", "Together these used 12 vCPU-hours."]}}